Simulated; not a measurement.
{"formula": "CdCO3", "space_group": "R-3c", "property": "relaxed structure and ground state", "method": {"name": "r²SCAN", "program": "VASP 6.6.1", "in_general": "The crystal is relaxed with density functional theory in VASP, a plane-wave PAW code, using r²SCAN, a meta-GGA functional, with spin. DFT starts from a learned potential's guess (PET-MAD or PET-OMat) where that lies near the starting structure, and from the starting structure too where the guess goes far. A few collinear magnetic orders are tried wherever a moment survives, and the relaxation keeps the starting symmetry unless such an order lowers it. All this is at 0 K, for perfectly ordered crystals, without zero-point energy, spin–orbit coupling, a Hubbard U or long-range dispersion forces. VASP gives the energies, forces and stresses, and our own optimiser moves the atoms and the cell, with the stress corrected for the finite cutoff."}, "structure": {"cell": {"a": 4.942, "c": 16.292}, "sites": [["Cd", "6b", 0, 0, 0], ["C", "6a", 0, 0, 0.25], ["O", "18e", 0.2603, 0, 0.25]], "relaxed_in": "r²SCAN", "starting_structure": "a measured one from the Crystallography Open Database", "before_relaxation": {"space_group": "R-3c", "cell": {"a": 4.92, "c": 16.298}, "sites": [["Cd", "6b", 0, 0, 0], ["C", "6a", 0, 0, 0.25], ["O", "18e", 0.2614, 0, 0.25]]}}, "values": {"volume_Å3_per_atom": 11.49, "density_g_per_cm3": 4.98, "formation_energy_eV_per_atom": -1.503, "cohesive_energy_eV_per_atom": 4.92, "band_gap_eV": 3.45, "least_direct_gap_eV": 4.39, "magnetic_order": "none"}, "measured": ["Measured at an unlisted temperature: a = 4.920 Å and c = 16.298 Å (American Mineralogist 46, 1283, 1961; COD 9000100). The relaxed volume is 0.9% larger. In the measured cell, the relaxed fractional coordinates put every atom within 0.01 Å of its measured place."], "notes_on_the_results": {"notes": ["Relaxed CdCO₃: space group R-3c, 10 atoms in the primitive cell, 11.49 Å³ per atom, 4.98 g/cm³", "Neighbours: Cd has 6 O at 2.30 Å [CdO₆ octahedron]. C has 3 O at 1.29 Å. O has 1 C at 1.29 Å and 2 Cd at 2.30 Å. The shortest Cd–Cd distance is 3.94 Å.", "Formation energy: −1.503 eV per atom, from hcp Cd (space group P6_3/mmc), graphite (space group P6_3/mmc) and O₂ molecules.", "Cohesive energy: 4.92 eV per atom, from free atoms. The elements' own are Cd 1.07, C 7.61, O 2.81.", "Magnetism: no moments survive from a start with parallel spins.", "Band gap (r²SCAN): 3.45 eV, indirect, from the zone-boundary point k = (0, 0.5, 1) to Γ. The least direct gap is 4.39 eV, at Γ. Here k is in the reciprocal axes of the conventional cell."]}, "run_times": {"this_calculation": ["VASP, r²SCAN single point, 2 runs (10 atoms): 66 s (50 k-points, spin-polarised, light settings) and 87 s (196 k-points) on 4 vCPUs (AMD EPYC).", "The learned potential PET-OMat, finite-difference Hessian to precondition DFT's relaxation (10 atoms): 5 s on 4 vCPUs (AMD EPYC).", "VASP, r²SCAN relaxation (10 atoms, 50 k-points, 2 steps): 87 s on 4 vCPUs (AMD EPYC).", "VASP, r²SCAN single point with band energies (10 atoms, 108 k-points, bands at 130 k-points): 4.8 min on 4 vCPUs (AMD EPYC).", "Together these used 35 vCPU-minutes."]}}